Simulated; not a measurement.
{"series": "the O 1s line of O that is bonded to one Al and one Si at an interface, from that of the amorphous SiO₂ there, by the stack", "what_changes": "the stack, and the atom's own place and strain", "about": "These values are gathered from the members' own records, and the series may have further members that aren't given here. A pair of members is compared in the methods that have both. The methods disagree on it if two put it in opposite orders, each by more than any stated margin, and it's otherwise too close to tell if one is within that margin. Signs are counted likewise. A percentage is null where the mean size is within the margin. Agreement between methods doesn't show that they're right.", "quantities": [{"quantity": "its shift, in eV", "methods_and_checks": [{"for": ["O139 in a stack of Al-doped HfO₂/SiO₂ on Si(001), 0.7 Å into the amorphous HfO₂ from interface 2", "O139 in a stack of Al₂O₃/SiO₂ on Si(001), 2.2 Å into the amorphous SiO₂ from interface 2", "O185 in a stack of Al₂O₃/SiO₂ on Si(001), 0.4 Å into the amorphous Al₂O₃ from interface 2", "O237 in a stack of Al-doped HfO₂/SiO₂ on Si(001), 0.8 Å into the amorphous SiO₂ from interface 2", "O254 in a stack of Al₂O₃/SiO₂ on Si(001), 2.2 Å into the amorphous SiO₂ from interface 3"], "about": "XPS binding energies by ΔSCF in VASP 6.6.1, with plane waves to 420 eV and PAW potentials, in the screened hybrid HSE06, the meta-GGA r²SCAN and the GGA PBEsol, each self-consistent. A binding energy is the total energy with one core electron taken from one atom, less the ground state's, with the atoms held. The valence electrons relax about the hole. The hole is spherical and has no spin, and the other core electrons are frozen, so there are no multiplets, spin–orbit splittings, satellites or widths. The structures were relaxed beforehand in our DFT code's HSE06. The runs have the one k-point (¼, ¼, ¼). The electron leaves the cell, and the hole's periodic images are removed by this study's own solution of Komsa and Pasquarello's model, with the layers' calculated optical permittivities. That leaves a lone hole at its nearest interface, with the thick layer on each side going on for ever, and with any layer of under 8.5 Å between them as it is. No layer has free carriers. Each binding energy is calculated as a difference from the same line in a gas, and put on an absolute scale by the measured O 1s at 539.9 eV in H₂O (as given in Huang, J. Chem. Theory Comput., 20, 7990, 2024). A shift uses no measured value. The valence edge of Si is its bulk's, at the layer's middle in the clean stack, in each functional's own bands, and a crystal's includes spin–orbit coupling. Its distance from this cell's last filled level is our DFT code's, with r²SCAN's for PBEsol. A measurement from the Fermi level is higher by that level's height over the edge. Against measurements, this study's HSE06 values (r²SCAN's at metals) were off on average by 0.32 eV (28.4%) in 55 shifts of atoms at interfaces or defects (with the right sign in 50 of the 51 of 0.3 eV or more), 0.33 eV (12.1%) in 16 shifts between layers (with the right sign in 16 of the 16 of 0.3 eV or more) and 0.42 eV (42% of a typical shift of 1 eV) in 38 lines counted from another element's or from a metal's Fermi level. Our marks are 25% with nine right signs in ten for each of the first two groups, and 0.5 eV for the third. By those, the first misses. Without GeO₂'s values, whose miss led us to change Ge's PAW file, the first group was 0.29 eV (26.6%) off, and the first misses. 49 more measured values have no calculated one. A measured peak's assignment to a bonding is itself often inferred, and some were measured on another shell, as Ga's and Ge's 3d. Of the shifts in the first two groups, O's 12 were 0.50 eV (32.1%) off. As a test of the frozen core, HSE06's shifts between gas molecules were set against all-electron ΔSCF in PySCF: O 1s was, on average over 15 shifts, 0.02 eV (1%) off. Each value is one atom's, in one small model, and atoms of one bonding differ by a few tenths of an eV in a glass. The core is frozen but for the hole."}, {"for": ["O153 in a stack of SiO₂ on the polar faces of Al₀.₂₅Ga₀.₇₅N, 0.9 Å into the amorphous SiO₂ from interface 1"], "about": "XPS binding energies by ΔSCF in VASP 6.6.1, with plane waves to 420 eV and PAW potentials, in the screened hybrid HSE06, the meta-GGA r²SCAN and the GGA PBEsol, each self-consistent. A binding energy is the total energy with one core electron taken from one atom, less the ground state's, with the atoms held. The valence electrons relax about the hole. The hole is spherical and has no spin, and the other core electrons are frozen, so there are no multiplets, spin–orbit splittings, satellites or widths. The structures were relaxed beforehand in our DFT code's HSE06. The runs have the one k-point (¼, ¼, ¼). The electron leaves the cell, and the hole's periodic images are removed by this study's own solution of Komsa and Pasquarello's model, with the layers' calculated optical permittivities. That leaves a lone hole at its nearest interface, with the thick layer on each side going on for ever, and with any layer of under 8.5 Å between them as it is. No layer has free carriers. Each binding energy is calculated as a difference from the same line in a gas, and put on an absolute scale by the measured O 1s at 539.9 eV in H₂O (as given in Huang, J. Chem. Theory Comput., 20, 7990, 2024). A shift uses no measured value. The valence edge of Al₀.₂₅Ga₀.₇₅N is its bulk's, at the layer's middle in the clean stack, in each functional's own bands, and a crystal's includes spin–orbit coupling. Its distance from this cell's last filled level is our DFT code's, with r²SCAN's for PBEsol. A measurement from the Fermi level is higher by that level's height over the edge. Against measurements, this study's HSE06 values (r²SCAN's at metals) were off on average by 0.32 eV (28.4%) in 55 shifts of atoms at interfaces or defects (with the right sign in 50 of the 51 of 0.3 eV or more), 0.33 eV (12.1%) in 16 shifts between layers (with the right sign in 16 of the 16 of 0.3 eV or more) and 0.42 eV (42% of a typical shift of 1 eV) in 38 lines counted from another element's or from a metal's Fermi level. Our marks are 25% with nine right signs in ten for each of the first two groups, and 0.5 eV for the third. By those, the first misses. Without GeO₂'s values, whose miss led us to change Ge's PAW file, the first group was 0.29 eV (26.6%) off, and the first misses. 49 more measured values have no calculated one. A measured peak's assignment to a bonding is itself often inferred, and some were measured on another shell, as Ga's and Ge's 3d. Of the shifts in the first two groups, O's 12 were 0.50 eV (32.1%) off. As a test of the frozen core, HSE06's shifts between gas molecules were set against all-electron ΔSCF in PySCF: O 1s was, on average over 15 shifts, 0.02 eV (1%) off. Each value is one atom's, in one small model, and atoms of one bonding differ by a few tenths of an eV in a glass. The core is frozen but for the hole."}], "members": [{"member": "O139 in a stack of Al-doped HfO₂/SiO₂ on Si(001), 0.7 Å into the amorphous HfO₂ from interface 2", "HSE06": -0.52, "r²SCAN": -0.54, "PBEsol": -0.55}, {"member": "O139 in a stack of Al₂O₃/SiO₂ on Si(001), 2.2 Å into the amorphous SiO₂ from interface 2", "HSE06": -0.79, "r²SCAN": -0.77, "PBEsol": -0.76}, {"member": "O153 in a stack of SiO₂ on the polar faces of Al₀.₂₅Ga₀.₇₅N, 0.9 Å into the amorphous SiO₂ from interface 1", "HSE06": -1.07, "r²SCAN": -1.09, "PBEsol": -1.1}, {"member": "O185 in a stack of Al₂O₃/SiO₂ on Si(001), 0.4 Å into the amorphous Al₂O₃ from interface 2", "HSE06": -0.45, "r²SCAN": -0.44, "PBEsol": -0.41}, {"member": "O237 in a stack of Al-doped HfO₂/SiO₂ on Si(001), 0.8 Å into the amorphous SiO₂ from interface 2", "HSE06": -0.48, "r²SCAN": -0.48, "PBEsol": -0.49}, {"member": "O254 in a stack of Al₂O₃/SiO₂ on Si(001), 2.2 Å into the amorphous SiO₂ from interface 3", "HSE06": -1.32, "r²SCAN": -1.31, "PBEsol": -1.25}], "agreement": {"margin": 0.1, "all methods": {"on_each_member's_sign": {"agree": 6, "disagree": 0}, "on_each_pair's_order": {"agree": 12, "disagree": 0, "too_close_to_tell": 3}}, "r²SCAN against HSE06": {"on_each_member's_sign": {"agree": 6, "disagree": 0}, "on_each_pair's_order": {"agree": 12, "disagree": 0, "too_close_to_tell": 3}, "mean_difference": 0.0, "mean_absolute_difference_as_percent_of_the_mean_size": 1.7, "mean_absolute_difference_in_changes_between_members_as_percent_of_their_mean_size": 4.7}, "PBEsol against HSE06": {"on_each_member's_sign": {"agree": 6, "disagree": 0}, "on_each_pair's_order": {"agree": 12, "disagree": 0, "too_close_to_tell": 3}, "mean_difference": 0.0117, "mean_absolute_difference_as_percent_of_the_mean_size": 4.5, "mean_absolute_difference_in_changes_between_members_as_percent_of_their_mean_size": 11.7}}}]}